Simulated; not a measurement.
{"material": "amorphous SiO₂/largely crystalline HfO₂ with an oxide layer of 50% Pb and 50% Sr", "family": "dipole layers between amorphous silica and largely crystalline hafnia", "design": {"dopant": "Sr", "codopant": "Pb", "share": 50}, "added_cations_1e14_per_cm2": {"Pb": 3.63, "Sr": 3.63}, "method": "Learned potentials made this structure. NEP89 quenched the two films, and PET-MAD relaxed them, and then, with every mass set to 25 u, melted the middle of the stack at 5000 K, held it at 3200 K for 4.5 ps, cooled it to 1400 K in 9 ps and then to 100 K, and relaxed it. r²SCAN at 500 eV (PAW, Γ point, dipole correction) then relaxed it for up to 12 steps, towards 0.12 eV/Å. Atoms tagged 0 stayed where the potentials put them, and those tagged 2 moved as one body. The undoped stacks' and crystalline oxides' values were calculated beforehand in the DFT code, with the same PAW files. A threshold shift is the vacuum step of a blank, which is the same stack with a layer of HfO₂, less this stack's.", "check_against_measurements": "This method missed its check: for six elements, differences between mean shifts were 0.32 V off, where 0.25 was allowed and predicting no change gives 0.44. That supports a large change's direction, and not its size. The other quantities are unchecked. No measured shift was compared for Pb. Measured with Sr alone, in other stacks: the most negative of five caps of unknown dose (Kirsch et al., Applied Physics Letters, 2008), whose shifts were 0.25 to 0.6 V in size (Sivasubramani et al., VLSI Symposium 2007).", "limits": "There is no silicon channel, gate metal or fixed charge, and the layer was put at the interface by hand. The potentials have no explicit long-range electrostatics. PET-MAD's energies favour large dipoles more than r²SCAN's do, so it probably exaggerates differences between layers. The slab's free faces can set its gap. The melt's height is fixed by an assumed volume for each oxide, which the added thickness mostly repeats.", "note": "This is one small glass. Its step scatters from glass to glass by 0.6 to 1.2 V, depending on the layer, so only the mean of many is a prediction. A state's shares are as the DFT code divides it among the atoms, and another division would give other shares.", "zero_of_the_shifts": "The blank only adds HfO₂ to HfO₂, which should shift nothing, yet its vacuum step lies 0.26 ± 0.05 V from that of the stack with no layer, for an unknown cause. So the zero of these shifts is unsure by about that much, and those from the blank were mostly more negative than the measured ones.", "threshold_shift_of_all_cells_V": {"mean": -1.064, "standard_error": 0.081, "cells": 126, "mean_from_the_stack_with_no_layer": -0.791}, "r2SCAN": {"vacuum_step_hafnia_less_silica_eV": 0.614, "slab_gap_eV": 3.146, "highest_filled_state_shares": {"Si": 0.01, "O": 0.71, "Hf": 0.04, "Sr": 0.0, "Pb": 0.24}, "lowest_empty_state_shares": {"Si": 0.36, "O": 0.62, "Hf": 0.0, "Sr": 0.01, "Pb": 0.01}, "threshold_shift_V": -1.235, "largest_force_left_eV_per_angstrom": 0.074, "dopants": {"Pb": {"effective_coordination_number": 4.25, "oxygen_bond_angstrom": 2.4, "share_of_its_oxygens_on_Si": 0.25, "share_of_its_oxygens_on_Hf": 0.88}, "Sr": {"effective_coordination_number": 5.05, "oxygen_bond_angstrom": 2.529, "share_of_its_oxygens_on_Si": 0.53, "share_of_its_oxygens_on_Hf": 0.63}}, "Si_O_Si_bridges": 43, "oxygens_on_one_Si": 10, "O_O_bonds": 0}, "structure_from_the_learned_potentials": {"cell_angstrom": [10.5, 10.5, 30.0], "elements": "Si O O Si Si O O O O Si O O O Si O Si O Si O O O O Si O Si Si Si Si O O Si O O O Si Si Si Si O O O O Si O O O Si O O O O O O O O Si O O O O O O O O O Si O Si O Si O Si O O O Hf O O Hf O Hf Hf Hf O O Hf Hf O Hf O O O Hf O Hf O O O O O Hf Hf O O Hf O Hf O O O O O O Hf Hf O O Hf O O O O O Hf O Hf O O O Hf O Hf O O O Hf Hf O O Hf O O O O O Sr Pb O O O O Sr O Pb O O Sr Sr Pb Pb", "tags": "0111101011101010110111000111001100110100100001010011111111011110001000012122112121212112222112111121222122111121111221221211222222122112121121211111111111111111", "positions_angstrom": [[6.169, 8.598, 8.768], [7.598, 7.644, 13.113], [9.569, 2.963, 10.258], [8.556, 9.492, 10.239], [6.834, 6.428, 12.268], [3.147, 6.063, 7.009], [4.229, 5.044, 13.879], [7.966, 6.501, 6.266], [5.29, 8.385, 10.118], [7.193, 9.224, 12.986], [2.083, 3.851, 13.053], [3.481, 0.656, 8.429], [1.105, 4.619, 10.616], [1.668, 5.991, 7.699], [5.579, 9.356, 12.701], [1.436, 3.488, 6.4], [1.159, 9.694, 12.872], [1.84, 0.654, 13.232], [7.749, 8.847, 8.959], [2.772, 1.122, 11.98], [5.013, 1.188, 10.467], [1.248, 7.11, 11.772], [9.06, 3.06, 6.746], [9.16, 4.525, 7.39], [2.323, 1.757, 8.616], [10.149, 4.232, 11.109], [3.502, 4.493, 12.581], [1.886, 6.051, 10.712], [2.502, 4.258, 5.387], [5.231, 5.897, 5.609], [8.814, 6.836, 10.149], [9.345, 5.57, 10.954], [0.892, 1.212, 9.138], [1.892, 6.64, 9.179], [4.83, 8.328, 11.668], [0.703, 3.339, 13.681], [6.396, 6.218, 6.753], [1.978, 8.24, 12.74], [6.425, 4.864, 7.69], [9.197, 1.808, 7.779], [6.968, 4.995, 12.947], [5.918, 7.503, 7.608], [6.14, 3.351, 7.113], [2.119, 2.193, 7.064], [5.834, 2.175, 8.183], [2.945, 2.682, 9.819], [3.899, 4.96, 6.036], [3.271, 8.613, 11.808], [10.445, 3.09, 5.805], [4.702, 3.563, 6.364], [2.264, 7.765, 14.228], [9.991, 3.819, 12.673], [2.539, 0.674, 14.657], [0.518, 3.771, 15.195], [5.279, 6.889, 12.249], [3.763, 2.038, 11.095], [4.379, 3.229, 12.001], [9.17, 0.44, 9.954], [7.493, 2.953, 6.231], [3.284, 5.54, 11.35], [7.278, 6.703, 10.68], [9.5, 8.242, 10.638], [4.703, 2.889, 15.629], [9.209, 6.753, 8.597], [0.376, 6.528, 6.778], [5.028, 0.92, 8.847], [7.722, 9.883, 11.562], [9.854, 1.72, 9.261], [5.696, 10.062, 8.347], [9.309, 6.097, 7.148], [1.32, 4.409, 7.76], [2.83, 5.549, 18.653], [7.367, 10.114, 22.796], [3.474, 4.079, 18.982], [2.113, 2.378, 24.561], [5.618, 3.75, 23.086], [2.029, 3.584, 21.067], [2.464, 1.377, 19.894], [3.869, 6.333, 24.189], [2.103, 8.691, 20.923], [2.117, 3.748, 23.088], [5.858, 10.16, 19.056], [9.116, 9.0, 23.088], [7.761, 0.632, 19.652], [5.62, 5.188, 24.612], [7.143, 2.304, 20.529], [0.335, 7.249, 20.358], [7.366, 7.588, 22.604], [0.369, 6.335, 24.189], [0.364, 7.587, 22.604], [9.117, 7.629, 24.562], [5.718, 8.869, 20.941], [1.992, 10.035, 19.225], [5.619, 10.438, 24.611], [5.972, 4.148, 14.633], [0.008, 6.022, 18.639], [7.631, 6.166, 18.709], [9.111, 3.273, 20.923], [2.114, 7.628, 24.564], [3.973, 9.281, 19.093], [2.116, 8.999, 23.09], [7.369, 6.334, 24.188], [3.862, 7.587, 22.605], [9.36, 10.346, 17.154], [0.367, 1.085, 24.186], [0.367, 10.112, 22.798], [0.529, 2.371, 20.4], [5.592, 6.372, 20.451], [2.124, 10.477, 17.331], [0.45, 8.617, 18.824], [0.363, 2.336, 22.602], [5.623, 3.624, 21.008], [0.074, 3.293, 18.735], [0.142, 5.308, 16.672], [7.37, 7.331, 20.443], [9.117, 10.438, 24.612], [3.86, 2.336, 22.602], [9.063, 4.684, 19.216], [0.369, 4.864, 22.799], [2.118, 10.437, 24.612], [5.298, 1.338, 20.042], [5.614, 2.38, 24.557], [2.231, 6.26, 20.019], [4.035, 7.636, 20.37], [2.12, 5.186, 24.613], [3.868, 1.086, 24.187], [9.114, 2.38, 24.558], [3.867, 4.863, 22.798], [5.615, 7.629, 24.56], [9.117, 3.75, 23.086], [7.358, 8.705, 18.841], [7.368, 1.086, 24.185], [3.866, 10.112, 22.798], [7.486, 3.323, 18.893], [2.156, 5.391, 17.172], [5.616, 9.0, 23.087], [3.816, 2.757, 20.485], [7.363, 2.339, 22.601], [6.126, 5.636, 15.887], [9.194, 9.809, 19.016], [9.118, 5.188, 24.612], [9.168, 8.643, 20.861], [7.368, 4.865, 22.796], [6.062, 0.475, 17.289], [8.881, 4.558, 17.044], [8.393, 1.667, 12.812], [5.486, 0.768, 15.167], [0.12, 0.498, 19.861], [0.54, 1.702, 13.389], [3.989, 6.681, 18.349], [7.244, 2.568, 14.686], [0.633, 9.248, 15.873], [10.109, 6.986, 15.907], [7.865, 7.189, 16.585], [7.724, 10.197, 14.109], [9.118, 6.091, 20.766], [3.765, 6.634, 15.702], [8.293, 2.034, 16.947], [2.554, 2.111, 16.519], [5.8, 4.874, 18.264]]}, "structure_after_r2SCAN": {"cell_angstrom": [10.5, 10.5, 30.0], "elements": "Si O O Si Si O O O O Si O O O Si O Si O Si O O O O Si O Si Si Si Si O O Si O O O Si Si Si Si O O O O Si O O O Si O O O O O O O O Si O O O O O O O O O Si O Si O Si O Si O O O Hf O O Hf O Hf Hf Hf O O Hf Hf O Hf O O O Hf O Hf O O O O O Hf Hf O O Hf O Hf O O O O O O Hf Hf O O Hf O O O O O Hf O Hf O O O Hf O Hf O O O Hf Hf O O Hf O O O O O Sr Pb O O O O Sr O Pb O O Sr Sr Pb Pb", "tags": "0111101011101010110111000111001100110100100001010011111111011110001000012122112121212112222112111121222122111121111221221211222222122112121121211111111111111111", "positions_angstrom": [[6.169, 8.598, 8.768], [7.602, 7.525, 13.025], [9.539, 2.973, 10.229], [8.559, 9.478, 10.227], [6.826, 6.319, 12.174], [3.147, 6.063, 7.009], [4.24, 4.972, 13.846], [7.966, 6.501, 6.266], [5.314, 8.351, 10.1], [7.206, 9.111, 12.952], [2.088, 3.77, 12.957], [3.481, 0.656, 8.429], [1.079, 4.58, 10.545], [1.668, 5.991, 7.699], [5.58, 9.234, 12.704], [1.436, 3.488, 6.4], [1.18, 9.584, 12.763], [1.832, 0.555, 13.106], [7.749, 8.847, 8.959], [2.782, 1.027, 11.866], [5.044, 1.17, 10.456], [1.258, 7.013, 11.777], [9.06, 3.06, 6.746], [9.16, 4.525, 7.39], [2.323, 1.757, 8.616], [10.137, 4.223, 11.104], [3.512, 4.432, 12.551], [1.892, 5.988, 10.692], [2.502, 4.258, 5.387], [5.231, 5.897, 5.609], [8.826, 6.824, 10.153], [9.37, 5.587, 10.994], [0.892, 1.212, 9.138], [1.892, 6.64, 9.179], [4.837, 8.246, 11.635], [0.736, 3.195, 13.583], [6.396, 6.218, 6.753], [2.045, 8.166, 12.663], [6.425, 4.864, 7.69], [9.197, 1.808, 7.779], [6.958, 4.862, 12.787], [5.918, 7.503, 7.608], [6.14, 3.351, 7.113], [2.119, 2.193, 7.064], [5.834, 2.175, 8.183], [2.974, 2.685, 9.797], [3.899, 4.96, 6.036], [3.276, 8.535, 11.652], [10.445, 3.09, 5.805], [4.702, 3.563, 6.364], [2.49, 7.746, 14.118], [10.007, 3.782, 12.657], [2.495, 0.619, 14.532], [0.606, 3.479, 15.131], [5.273, 6.789, 12.173], [3.777, 2.0, 11.071], [4.403, 3.164, 11.996], [9.164, 0.441, 9.966], [7.493, 2.953, 6.231], [3.29, 5.449, 11.294], [7.275, 6.638, 10.594], [9.509, 8.235, 10.627], [4.755, 2.732, 15.498], [9.209, 6.753, 8.597], [0.376, 6.528, 6.778], [5.028, 0.92, 8.847], [7.681, 9.818, 11.525], [9.854, 1.72, 9.261], [5.696, 10.062, 8.347], [9.309, 6.097, 7.148], [1.32, 4.409, 7.76], [3.18, 5.418, 18.462], [7.756, 9.982, 22.581], [3.821, 3.953, 18.782], [2.503, 2.246, 24.346], [6.007, 3.618, 22.871], [2.415, 3.44, 20.855], [2.838, 1.29, 19.587], [4.258, 6.201, 23.974], [2.479, 8.567, 20.702], [2.506, 3.616, 22.873], [6.255, 10.026, 18.887], [9.506, 8.868, 22.874], [8.13, 0.471, 19.517], [6.009, 5.056, 24.397], [7.524, 2.167, 20.327], [0.7, 7.148, 20.16], [7.755, 7.456, 22.389], [0.758, 6.203, 23.974], [0.754, 7.455, 22.389], [9.506, 7.497, 24.347], [6.115, 8.744, 20.728], [2.373, 9.912, 19.025], [6.008, 10.306, 24.396], [5.995, 3.985, 14.505], [0.36, 5.914, 18.445], [7.982, 6.032, 18.591], [9.503, 3.16, 20.714], [2.504, 7.496, 24.349], [4.366, 9.158, 18.903], [2.506, 8.867, 22.875], [7.758, 6.202, 23.973], [4.251, 7.455, 22.39], [9.736, 10.348, 16.974], [0.757, 0.953, 23.971], [0.756, 9.98, 22.583], [0.904, 2.267, 20.17], [5.961, 6.261, 20.255], [2.553, 10.284, 17.126], [0.815, 8.509, 18.592], [0.753, 2.204, 22.387], [6.005, 3.503, 20.772], [0.44, 3.216, 18.495], [0.512, 5.154, 16.515], [7.75, 7.239, 20.252], [9.506, 10.306, 24.397], [4.25, 2.204, 22.388], [9.419, 4.584, 19.058], [0.758, 4.732, 22.584], [2.507, 10.305, 24.398], [5.681, 1.196, 19.875], [6.004, 2.248, 24.342], [2.582, 6.13, 19.822], [4.403, 7.514, 20.17], [2.509, 5.054, 24.398], [4.257, 0.954, 23.972], [9.504, 2.248, 24.343], [4.257, 4.731, 22.584], [6.004, 7.497, 24.345], [9.507, 3.618, 22.871], [7.756, 8.578, 18.608], [7.757, 0.954, 23.97], [4.256, 9.98, 22.584], [7.898, 3.171, 18.688], [2.52, 5.272, 16.973], [6.006, 8.868, 22.873], [4.197, 2.61, 20.283], [7.752, 2.207, 22.386], [6.278, 5.435, 15.736], [9.568, 9.711, 18.802], [9.508, 5.056, 24.397], [9.553, 8.532, 20.644], [7.758, 4.733, 22.581], [6.436, 0.411, 17.143], [9.138, 4.593, 16.835], [8.43, 1.544, 12.718], [5.62, 0.631, 15.14], [0.509, 0.387, 19.66], [0.528, 1.6, 13.15], [4.342, 6.552, 18.166], [7.304, 2.441, 14.556], [0.937, 9.117, 15.763], [10.557, 6.79, 15.664], [8.251, 6.789, 16.376], [7.78, 10.069, 14.058], [9.511, 5.975, 20.602], [4.074, 6.693, 15.594], [8.614, 1.965, 16.696], [2.702, 2.007, 16.454], [6.13, 4.741, 18.216]]}, "run_times": ["melt and quench of 2 cells with the learned potential PET-MAD, 64 runs (160 atoms): 3,573 to 6,079 s each on 4 vCPUs (AMD EPYC, Intel Xeon).", "r²SCAN relaxation, 128 runs (160 atoms): 104 to 586 s each on 16 vCPUs (AMD EPYC, Intel Xeon).", "HSE06 single point, 4 runs (160 atoms): 405 to 635 s each on 16 vCPUs (AMD EPYC)."]}